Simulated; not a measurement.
{"formula": "HfSi2", "space_group": "Cmcm", "property": "dilute substitutional solute", "of": {"solute": "B", "on_the_site_of": "Si"}, "method": {"name": "r²SCAN supercell, relaxed in a fixed cell and corrected for its strain", "program": "dft", "known_error": "In pure non-magnetic metals, plain r²SCAN missed 22 measured heats of solution by 0.13 eV on average and up to 0.5, 32 changes of volume by 0.6 Å³ and up to 3.8, with transition metals' the worst, and 18 bindings with a vacancy by 0.07 eV and up to 0.2, and all three heats at saturation were 0.3 to 0.7 eV too high; no compound was checked."}, "notes": ["One atom of B took the place of one of Si in a supercell of 54 atoms that repeats every 9.8 Å, and the atoms were relaxed in the fixed cell. Each of two unlike sites was calculated.", "An element's sites are numbered in the order in which the structure lists them.", "The values leave out spin–orbit coupling."], "caution": "Some of these results are doubtful; see the notes after them.", "values": {"replaces": "Si", "site": ["Si", "4c", 0, 0.4468, 0.25], "heat_of_solution_from_its_element_eV": 0.06, "chemical_potential_of_the_replaced_atom_for_that_heat_from_its_element_eV": 0.0, "heat_of_solution_at_saturation_eV": 0.8, "change_of_volume_Å3_per_solute_atom": -8.2}, "structure": {"cell": {"a": 3.655, "b": 14.587, "c": 3.642}, "sites": [["Hf", "4c", 0, 0.1058, 0.25], ["Si", "4c", 0, 0.4468, 0.25], ["Si", "4c", 0, 0.7498, 0.25]], "relaxed_in": "r²SCAN", "starting_structure": "a measured one from the Crystallography Open Database"}, "ground_state": {"method": "r²SCAN", "program": "dft", "energy_above_hull_meV_per_atom": 10, "magnetic_order": "none"}, "notes_on_the_results": {"notes": ["Its heat of solution on Si1 is 0.06 eV, counted from α-rhombohedral B (space group R-3m). That is for the growth of the host that favours the solute most, with a chemical potential, counted from the element at 0 K, of 0.00 eV for Si, in equilibrium with elemental Si. The heat would be 1.40 eV on Si2. At saturation the heat on Si1 is 0.80 eV, with chemical potentials, counted from the elements at 0 K, of −0.75 eV for B and 0.00 eV for Si, in equilibrium with elemental Si, solid HfSi from the Materials Project and solid HfB₂ from the Materials Project. The higher the heat at saturation, the less dissolves there. The other elements' sites weren't calculated, and may be cheaper.", "With the B on Si1, relaxing moves the nearest atoms: 2 Si by 0.13 Å inwards; 4 Hf by 0.09 Å inwards. The B ends 0.26 Å off the site, and as nearest neighbours has 2 Si at 2.10 Å and 4 Hf at 2.69 Å. By the cell's stress and the host's bulk modulus, each atom of B would shrink the crystal by 8.2 Å³, or 51% of a mean atom's volume. For the fixed cell's strain, 0.02 eV has been taken off its energy there. This state has no moments, and no run started with one on the solute.", "On Si2 the B would change the volume by −6.9 Å³, and has 4 Si at 2.43 to 2.46 Å and 4 Hf at 2.74 to 2.77 Å.", "No site between the atoms was calculated, and B usually prefers one in a metal. Each cell was relaxed again after the B had been pushed 0.3 Å off its place, so that no symmetry could hold it. That gained no more than 0.02 eV. A lower form may still have been missed. Zero-point motion and the entropy of vibrations are left out."]}, "run_times": {"this_property": ["Choice of a supercell: 4 s on 16 vCPUs (AMD EPYC).", "r²SCAN single point (6 atoms, 1,620 k-points): 50 s on 4 vCPUs (Intel Xeon 6975P-C).", "r²SCAN single point, 4 runs: from 24 s (6 atoms, 1,620 k-points) to 4.4 min (54 atoms, 180 k-points) on 16 vCPUs (AMD EPYC), summing to 9.5 min.", "r²SCAN relaxation in a fixed cell, 6 runs (54 atoms, 3×3×3 k-mesh): from 30 s (4 steps) to 89 s (6 steps) on 16 vCPUs (AMD EPYC), summing to 6.6 min.", "Together these used 4.4 vCPU-hours.", "Its runs, timed or not, include those on the perfect crystal, but not any shared ones behind its elements' energies and its competing phases."]}}